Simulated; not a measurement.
{"formula": "CaAl2SiO6", "space_group": "C2", "property": "dielectric response", "method": {"name": "r²SCAN perturbation theory, at 0 K", "program": "dft", "known_error": "In our tests against measurements, in r²SCAN, electronic permittivities of main-group and closed-shell compounds were typically 4% too high (65 crystals), and static ones under 20 were 4% off (85, mostly measured at room temperature)."}, "notes": ["The indices and the reflectance, at normal incidence, hold well below the gap and above the vibrations, and the polarisability is by Clausius and Mossotti's relation. A single permittivity is a mean over directions, and the single index and the reflectance follow from the mean electronic permittivity. The principal indices are listed lowest first, and the birefringence is their spread.", "Tensors have x along a and y in the plane of a and b, and a Born tensor is that of the atom at its site's listed position, with a row for each direction of the field. An element's sites are numbered in the structure's order.", "The listed frequencies are harmonic, at Γ and transverse, with each degenerate set given once. Stability away from Γ wasn't calculated.", "The static permittivity is for a cell that keeps its shape, so it leaves out any part from a piezoelectric strain.", "The remaining notes are on the crystal's structure and ground state.", "The gap in r²SCAN is typically 20 to 30% too narrow, by our tests."], "values": {"static_permittivity": 8.87, "electronic_permittivity": 2.98, "ionic_permittivity": 5.89, "refractive_index": 1.73, "principal_refractive_indices": [1.712, 1.722, 1.746], "birefringence": 0.034, "reflectance_below_the_gap": 0.071, "electronic_polarisability_Å3_per_formula_unit": 9.99, "static_permittivity_tensor": [[8.98, 0, -0.2], [0, 8.32, 0], [-0.2, 0, 9.3]], "electronic_permittivity_tensor": [[2.95, 0, 0.04], [0, 2.96, 0], [0.04, 0, 3.03]], "born_charges_e": [{"site": "Ca1", "mean": 2.42, "tensor": [[2.28, 0, 0.05], [0, 2.42, 0], [0.02, 0, 2.55]]}, {"site": "Ca2", "mean": 2.41, "tensor": [[2.25, 0, 0.08], [0, 2.48, 0], [0.06, 0, 2.51]]}, {"site": "Al1", "mean": 3.06, "tensor": [[3.02, 0, 0.04], [0, 3.09, 0], [-0.06, 0, 3.05]]}, {"site": "Al2", "mean": 3.12, "tensor": [[3.19, 0, -0.12], [0, 3.18, 0], [-0.02, 0, 3.0]]}, {"site": "Al3", "mean": 2.7, "tensor": [[2.59, -0.19, 0.05], [0.01, 2.68, 0.01], [0.05, 0.02, 2.84]]}, {"site": "Si", "mean": 3.17, "tensor": [[3.19, 0.17, 0.06], [0.08, 3.07, 0.05], [0.08, -0.01, 3.26]]}, {"site": "O1", "mean": -1.93, "tensor": [[-2.01, -0.17, -0.09], [-0.07, -1.85, 0.12], [-0.06, 0.05, -1.92]]}, {"site": "O2", "mean": -1.93, "tensor": [[-2.29, 0.2, -0.21], [0.14, -1.67, -0.09], [-0.19, -0.07, -1.83]]}, {"site": "O3", "mean": -1.92, "tensor": [[-1.83, 0.37, -0.1], [0.34, -2.04, -0.05], [-0.1, -0.08, -1.9]]}, {"site": "O4", "mean": -1.88, "tensor": [[-1.74, -0.46, -0.1], [-0.48, -2.19, -0.07], [-0.13, -0.03, -1.7]]}, {"site": "O5", "mean": -1.86, "tensor": [[-1.6, -0.08, 0.1], [-0.09, -1.83, 0.35], [0.11, 0.4, -2.17]]}, {"site": "O6", "mean": -1.85, "tensor": [[-1.67, 0.17, 0.25], [0.14, -1.76, -0.31], [0.24, -0.34, -2.12]]}], "infrared_active_frequencies_cm-1": [136, 160, 164, 198, 204, 206, 211, 215, 242, 248, 262, 269, 291, 291, 293, 299, 307, 316, 333, 340, 352, 365, 367, 373, 380, 394, 401, 413, 423, 426, 446, 466, 472, 510, 519, 524, 536, 549, 558, 561, 573, 630, 637, 665, 684, 760, 765, 835, 859, 889, 928, 949, 951, 971, 977, 1007, 1008], "permittivity_that_each_adds": [0.06, 0.01, 0.62, 0.01, 0.13, 0.0, 0.01, 0.0, 0.01, 0.38, 0.56, 0.27, 0.02, 0.18, 0.11, 0.0, 0.02, 0.18, 0.02, 0.03, 0.32, 0.05, 0.16, 0.01, 0.18, 0.16, 0.06, 0.37, 0.0, 0.21, 0.0, 0.09, 0.55, 0.0, 0.15, 0.0, 0.03, 0.0, 0.06, 0.06, 0.07, 0.01, 0.01, 0.0, 0.02, 0.14, 0.03, 0.14, 0.04, 0.0, 0.0, 0.03, 0.14, 0.03, 0.04, 0.06, 0.01], "other_optical_frequencies_cm-1": [], "highest_polar_longitudinal_frequency_cm-1": 1074}, "measured": ["Measured on CaAl2SiO6 (clinopyroxene, C2/c): refractive index 1.735 (at 589 nm, greatest principal value).", "Measured on CaAl2SiO6 (clinopyroxene, C2/c): refractive index 1.71 (at 589 nm, least principal value)."], "structure": {"cell": {"a": 9.604, "b": 8.633, "c": 5.281, "beta": 105.93}, "sites": [["Ca", "2a", 0, 0, 0], ["Ca", "2b", 0, 0.3775, 0.5], ["Al", "2a", 0, 0.5996, 0], ["Al", "2b", 0, 0.7789, 0.5], ["Al", "4c", 0.2146, 0.2878, 0.0368], ["Si", "4c", 0.2091, 0.0931, 0.5323], ["O", "4c", 0.0959, 0.7712, 0.8627], ["O", "4c", 0.1134, 0.6071, 0.3825], ["O", "4c", 0.1283, 0.4597, 0.928], ["O", "4c", 0.1389, 0.9244, 0.4458], ["O", "4c", 0.1431, 0.2031, 0.2756], ["O", "4c", 0.1459, 0.1636, 0.7628]], "relaxed_in": "r²SCAN", "starting_structure": "a calculated one from the Open Quantum Materials Database"}, "ground_state": {"method": "r²SCAN", "program": "dft", "energy_above_hull_meV_per_atom": 21, "magnetic_order": "none"}, "notes_on_the_results": {"notes": ["Of the 5.89 that the ions add to the mean permittivity, 0.62 comes from the vibration at 164 cm⁻¹ (kinetic energy 51% Ca and 37% O), 0.56 from that at 262 cm⁻¹ (67% Ca and 25% O) and 0.55 from that at 472 cm⁻¹ (72% O and 24% Al). The polar vibrations' mean frequency, weighted by what each adds and taken over inverse squares, is 295 cm⁻¹. That leaves out those under 164 cm⁻¹, which together add only 0.07.", "The lowest optical vibration's kinetic energy is 70% Ca, 14% O and 11% Al, and the highest one's 75% O and 23% Si."]}, "run_times": {"this_property": ["r²SCAN DFPT Γ-point phonons, permittivity and Born charges with their ground state (20 atoms, 48 k-points, further k-points of its own for the field's response): 84 s on 16 vCPUs (Intel Xeon)."]}}